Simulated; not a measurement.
{"formula": "Ac2TcO6", "space_group": "P2_1/c", "property": "magnetic ordering temperature, exchange couplings and magnons", "method": {"name": "r²SCAN fit to collinear orders' energies, with a classical Monte Carlo", "program": "The DFT code and UppASD 6.0.2", "known_error": "On insulators in our tests, it came within a quarter of the measured ordering temperature for 8 of 17, and was mostly too high."}, "notes": ["These values belong to the calculated collinear order, which may well not be the real one, and another order would have others.", "The couplings are from the energies of collinear orders, with the relaxed crystal held. 18 runs were made, in cells of up to 36 atoms. The k-meshes have 72 to 126 points.", "The Curie–Weiss temperature is much rougher than an ordering temperature, and can have the wrong sign where couplings compete.", "A coupling's neighbours are the number of such pairs that an atom of its first site has, on average.", "With the same couplings, quantum spins S would have mean-field and Curie–Weiss temperatures (S + 1)/S times as large as these classical ones.", "The values leave out spin–orbit coupling.", "The remaining notes are on the crystal's structure and ground state.", "r²SCAN can choose the wrong magnetic order, or give one to a crystal that really has none."], "caution": "Some of these results are doubtful; see the notes after them.", "values": {"curie_temperature_K": 19, "mean_field_temperature_K": 30, "curie_weiss_temperature_K": 30, "model_keeps_the_order": true, "magnon_bandwidth_meV": 28, "spin_wave_stiffness_meV_Å2": 42, "exchange_stiffness_pJ_per_m": 0.12, "mean_spins_with_what_they_induce_μB": {"Tc": 1.0}, "chief_couplings": [{"pair": "Tc–Tc", "distance_Å": 5.63, "neighbours": 2, "J_meV": 0.76}, {"pair": "Tc–Tc", "distance_Å": 5.63, "neighbours": 4, "J_meV": -0.25}, {"pair": "Tc–Tc", "distance_Å": 6.01, "neighbours": 4, "J_meV": 1.38}, {"pair": "Tc–Tc", "distance_Å": 6.47, "neighbours": 2, "J_meV": 0.8}]}, "structure": {"cell": {"a": 5.626, "b": 6.472, "c": 9.233, "beta": 121.74}, "sites": [["Ac", "4e", 0.2818, 0.0921, 0.7492], ["Tc", "2a", 0, 0, 0], ["O", "4e", 0.1169, 0.0459, 0.2346], ["O", "4e", 0.1885, 0.7455, 0.0601], ["O", "4e", 0.3378, 0.1422, 0.0455]], "relaxed_in": "r²SCAN", "starting_structure": "a calculated one from the Alexandria database"}, "ground_state": {"method": "r²SCAN", "program": "dft", "energy_above_hull_meV_per_atom": 39, "magnetic_order": "ferromagnetic", "kind_of_order_is_decided_in_this_method": false}, "notes_on_the_results": {"notes": ["They are fitted to E = −Σ J e·e over pairs of unit vectors, so a positive J favours parallel spins. There are 7 couplings, out to 9.2 Å, which take in those of longer bonds. Of the couplings, 3 are too small to tell from none, and taken as none. The fit has no separate term for one bond within that reach, at 8.58 Å, so its coupling is either missing or taken in by others. The fit misses the energies by 0.04 meV per spin, where those energies span 7.1 meV per spin. In this method it is a metal, whose couplings can reach much further than these cells show, so the fit is rougher than an insulator's.", "All of one atom's couplings add up to: Tc +7.66 meV.", "In the model this order is stable against every small turn, so no spiral, canting or other order lies lower.", "Moments this small change their size as they turn, which the model leaves out, so the temperatures may be wrong by a factor of two or more.", "The magnons are from linear spin-wave theory without anisotropy. Their stiffness is the geometric mean of three principal values that run from 4.0 to 160 meV Å². The higher magnons would be broadened by the electrons' spin flips. The model holds these small moments at a fixed size, so its magnons may be far off.", "The remaining notes are on the crystal's structure and ground state.", "The magnetic order is undecided, since the lowest states are too close to rank with confidence.", "The gap depends on the order: in r²SCAN and on the same k-points, another state, with opposed spins and no net moment, has a gap of 0.27 eV.", "Without a U, the gap in r²SCAN of a compound with moments on an open d shell can be several times too narrow."]}, "run_times": {"this_property": ["r²SCAN single point, 18 runs (spin-polarised): from 33 s (18 atoms, 126 k-points) to 3.4 min (36 atoms, 72 k-points) on 16 vCPUs, summing to 34 min.", "UppASD, classical Heisenberg Monte Carlo temperature scan with the model's ground state and spin waves (2 spins and 12 couplings per cell, supercells of some thousands of spins): 18 s on 16 vCPUs (AMD EPYC).", "Together these used 9.1 vCPU-hours."]}}